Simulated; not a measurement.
{"formula": "CaCo2B2N", "space_group": "I4/mmm", "property": "magnetic ground state among collinear orders", "method": {"name": "r²SCAN", "program": "dft", "known_error": "On metals of V to Ni other than oxides and halides in our tests, it told rightly whether a magnet has a net moment or is an antiferromagnet in 82 of 96, made strong magnets' net moments 14% too large on average, and gave moments to 13 of 22 that have no magnetic order. Its competing phases and elements may have used any of our builds. Put on one zero, their energies agreed within 0.13 meV per atom in nine of ten, but about one magnetic run in fifty ended in another state."}, "notes": ["The moments are spins alone, and a site's is that within a sphere whose radius is about 0.4 of its atom's shortest bond.", "Plain r²SCAN's moments in the antiferromagnetic metals that we tested were about right where the measured ones are large, but 1 to 2 μB too high where those are about 2 μB or less. Plain r²SCAN also gives moments, small or large, to many metals that have no magnetic order.", "r²SCAN puts the magnetic metals Cr, Fe and Co too low in energy beside many of their compounds, so this crystal's energy above the hull may be too high."], "caution": "Some of these results are doubtful; see the notes after them.", "values": {"magnetic_order": "antiferromagnetic", "kind_of_order_is_decided_in_this_method": true, "net_moment_μB_per_formula_unit": 0.0, "site_moments_μB": {"Co": [0.93, -0.93], "B": [0.04, -0.04]}, "list_of_orders": [{"order": "the ground state's order (spins opposed in none of the Co–Co pairs at 2.44 Å and all at 5.20 Å)", "energy_meV_per_magnetic_atom": -25}, {"order": "parallel spins (0.6 μB on Co)", "energy_meV_per_magnetic_atom": 0}, {"order": "spins opposed in 1/4 of the Co–Co pairs at 2.44 Å and none at 5.20 Å (0.7 μB on Co)", "energy_meV_per_magnetic_atom": 5.5}, {"order": "spins opposed in half of the Co–Co pairs at 2.44 Å and half at 5.20 Å", "energy_meV_per_magnetic_atom": 16.9}]}, "structure": {"cell": {"a": 3.447, "c": 10.457}, "sites": [["Ca", "2a", 0, 0, 0], ["Co", "4d", 0, 0.5, 0.25], ["B", "4e", 0, 0, 0.3628], ["N", "2b", 0, 0, 0.5]], "relaxed_in": "r²SCAN", "starting_structure": "a calculated one, made by putting other elements into a structure from the Materials Project or the Crystallography Open Database and relaxing it with the learned potential PET-OMat"}, "ground_state": {"method": "r²SCAN", "program": "dft", "energy_above_hull_meV_per_atom": 74}, "notes_on_the_results": {"notes": ["By their coarse meshes of k-points, the list's energies can be several meV off.", "Spins are parallel out to 4.87 Å, and opposed in all of the Co–Co pairs at 5.23 Å and in none at 5.45 Å. The spins form alternating (001) layers, 5.2 Å apart.", "This is the lowest state found from ten collinear starts. The list's distances and energies, per Co, are from rougher runs with fewer k-points, on the structure relaxed from parallel spins. With the two compared states relaxed and with the full k-points, this state lies 28 meV per Co below parallel spins. The list leaves out further states, from +19.8 up."]}}